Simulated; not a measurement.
{"film": "amorphous In–Ga–Zn oxide (In:Ga:Zn = 3:1:2)", "defect": "a proton", "series": "Protons in whole cells of amorphous In–Ga–Zn oxides, from film to film", "method": "Plane-wave PAW DFT in our DFT code, at the one k-point (¼, ¼, ¼) and at the film's own fixed lattice. r²SCAN found the structures, with the middle of a smooth cutoff at 330 eV in the searches and then at 540 eV. HSE06, DD-PBE0 and HISS are single points at those structures, at 510 eV. DD-PBE0 has 1/ε∞ = 0.26 of exact exchange, by the film's calculated ε∞, and HISS is a double range-separated hybrid. An even number of electrons was relaxed without spin, and then tested for a lower magnetic state in r²SCAN, but not in the hybrids. \"HSE06, relaxed\" has each structure converged again in HSE06. The search alone was at the k-point (½, ½, ½). A site is named by the metals about its O in the perfect film. The proton was relaxed from three starts on every O, and from more on the lower ones, with no anneal of the film. The hydride was relaxed in holes throughout the cell, and again about the lowest. A minimum or a hop wasn't kept if its atoms that move over 0.5 Å are 20 or more, and form a chain across the cell, and so join their own images. A glass can relax for good when it's disturbed. So at low or limiting minima the defect was undone and the film relaxed, and any gain of over 0.05 eV was added back there, and at each minimum that is nearer to that film than to the first. That test can miss a gain, so a low site may still owe some of its depth to one. It can also find a gain that a form hadn't taken, which puts that form too high. H⁻ was also searched at a few single sites of the same cell, at (¼, ¼, ¼) and with its hops. The lowest of those forms count too where, after tests for a chain and for a gain, they lie clearly under the others in r²SCAN or in a hybrid's single point. At −1, H was also searched throughout the cell as a hydroxyl beside two electrons that metals trap, mostly by drawing two metals together as the O between them made way. That search was at (¼, ¼, ¼), and passed over any form whose undoing left the glass itself lower. Each such form has its own correction for images. It had no hops, so how fast it arises is unknown. Hops between those minima were then tried in rounds, the likeliest to carry the flow first, by nudged elastic bands or from guessed saddles, and each saddle was converged and relaxed down both sides. It gets the lesser of their gains, and lies no lower than either. A converged elastic band also joins its own ends, at its top, and a low one that failed to was run longer, with twice the images. A band can step over a narrow saddle or a gain, or pass through a minimum or a hop that spans the cell, and so may join its ends too low. The search paired only minima whose O lie within 3.5 Å in the perfect film, and tried at most two hops between two O. But the film can shift two O together, so a last stage also allowed pairs whose O lie further apart, and any hop that was guessed to be low. It tried those that were likely to lower the way across, in up to six rounds. The long-range barrier is the top of the lowest way that was found from a site to its own periodic image, over the cell's lowest site, without the zero-point energy. The diffusivity D is that of one defect in equilibrium on the whole periodic network, as the mean of three axes. The search aims at the lowest way in any direction, so D is often that of one channel, which repeats from cell to cell. Rates are from harmonic transition-state theory with quantum modes and no thermal expansion, times Skodje and Truhlar's tunnelling factor for a parabolic barrier. A prefactor is one saddle's rate divided by exp(−barrier/kT), so it includes the zero-point energy, which the barrier leaves out. Every method's rate has r²SCAN's prefactor, in which any other mode within 15 cm⁻¹ of zero counts as 15. The modes are the whole cell's, at the search's settings. A site's share of the time includes its vibrations' free energy, and a rate from the lowest site counts only for that site's share. Only the sites and saddles that matter most were converged at 540 eV, and have their own hybrids and modes. The rest keep the search's energies, moved as those moved on average, though a hybrid can reorder them by a few tenths of an eV. A linear fit of ours, of the hybrids' energies to interatomic distances, then picked any further minima of charge +1 that a hybrid might put under the lowest, and up to three of those were converged too. One was passed over if it lay in another relaxed film, or if its own or a neighbour's undoing showed a gain in r²SCAN, or by that fit one of over half its depth in a hybrid. No value is the fit's. It also picked saddles to converge, where their assumed heights made a hybrid's way across seem too low or too high. A step's free energy is never taken as lower than that of either end. Where unconverged minima more than halved D in that way, the weightiest were converged too. A missed hop would make D too low, and a missed deeper site too high. A real film also has rarer and deeper sites than one cell, and other defects that trap, so fewer defects should move more slowly there. A formation energy has the Fermi level at the same method's conduction edge, with the atoms at rest, counts O from ½O₂ and H from ½H₂, and has Kumagai and Oba's correction for a charge's images, as the mean over the cell's converged structures at that charge. The level is the Fermi level at which the lowest forms that were found at the two charges tie, wherever they lie in the cell. It's counted from that edge, so one in the gap is negative. D at the edge is for the Fermi level at the conduction edge, if the proton freely becomes the cell's lowest hydride or, where that was searched, its lowest hydroxyl beside two trapped electrons, which are assumed not to move. It counts H's own three modes in each. A hydride can in fact hop, which may raise it by several decades where the (+1/−1) level is in the gap, while a lower form at −1 would lower it. In, Ga and Zn count as bonded to O within 2.65, 2.35 and 2.5 Å, and to H within 2.45, 2.2 and 2.25. A bond to O is broken or made if it passes that by 0.15 Å on both sides.", "film's_making": "The film is modelled by 7 cubic, periodic and stoichiometric cells of 168 atoms, with no surface and no hydrogen of their own. A learned potential cooled each from a melt, at 10 K/ps from 1,900 to 700 K, at no pressure. 1 more of this film's cells was dropped for beginning to crystallise. r²SCAN relaxed the cells to zero pressure, though a cube keeps a shear stress of about 1 GPa, and aged them: it put a vacancy (neutral, and +2) or a proton at each O, or a hydride beside each metal atom, relaxed, undid that and relaxed again, and kept any form that was over 0.04 eV lower with no O–O or metal–metal bond. A wider search can still find lower ones. A sputtered or ALD film isn't made so, and its structure may differ.", "known_errors": "In six cells of different compositions, r²SCAN's search went on with more starts at every O and about 70% more hops, but within its limits on which minima it pairs. That moved the barrier by at most 0.04 eV (3%), and D at 300 °C by at most 0.4 of a decade. An anneal by a learned potential, of 32 ps at up to 900 K, then led to a deeper site in two, by 0.12 and 0.18 eV (9 and 15% of the barrier, and about a decade in D), or in all six, by up to 0.5, if changes that span the cell count. In 14 cells the lowest site and the two weightiest saddles were converged again in a cell eight times as large, in r²SCAN at the lower cutoff and with no new search. The heights of 27 saddles moved by 0.12 eV (root mean square; 9% of the mean barrier), and by up to 0.3, while 1 didn't converge. None of those cells was of lowered density. Some of a site's depth in a hybrid may be a gain of the film's that r²SCAN lacks. The remaining tests were of single hops in such films. At the full cutoff and with opposite finite differences, 12 hops' r²SCAN prefactors moved by 0.08 of a decade (root mean square; 20%), but the harmonic approximation itself wasn't tested. At the same structures, 31 r²SCAN barriers differed in VASP by 0.05 eV (root mean square; 6%). Against the RPA at the same structures, 36 barriers of defects with H were on average 12% lower in r²SCAN, and 7 to 8% in HSE06 and DD-PBE0, while HISS's scattered by 12%. For 24 of bare vacancies, the root mean square difference was 5% in HSE06 and DD-PBE0, 10% in r²SCAN and 14% in HISS.", "lab_check": "For H⁺ in crystalline In₂O₃, HSE06's diffusivity at 450 °C was 6 times the measured one, within our bar of 30 times, but its activation energy was 44% (0.21 eV) too high, which misses our bar of 25%. In amorphous InGaZnO₄, HSE06's diffusivity (a geometric mean of eight cells) was off from four measured ones by a factor of 12 (from the logarithms' root mean square), within the bar of 30, being about 12 times too low at 100 °C and 19 times too high at 400. Its activation energy was 54% (0.44 eV) over the slope through those four, which misses the bar of 25%, and the other methods' were 46 to 68% over. The search was widened after the first comparison, in which HSE06 had a factor of 14 and 61%. The four are from one study, by way of a later paper's figure, of films rich in H whose ratio we took to be 1:1:1, and don't lie on one line: deuterium's slope up to 200 °C is 0.89 eV, and H's from 300 °C is 1.29. In crystalline ZnO, where we set no bar as measured slopes disagree, HSE06's diffusivity at 300 °C was about 85 times two measured ones, which traps may lower. Models of films' anneals and transistors' drift that were built on like calculations have missed their tests against measurements.", "cell": {"name": "cell 3", "atoms": "In36 Ga12 Zn24 O96", "side_Å": 13.04, "film's_density_g/cm³": 6.19, "defects_per_cm³": "5e+20"}, "search": "432 relaxations and 377 tried hops (17 of them in the last stage) gave 361 minima and 312 saddles that were kept. Of those, 7 sites and 11 tops were converged at 540 eV and kept, which in r²SCAN at 300 °C have 95% of the defect's time and 86% of the resistance. The main ones are given.", "lowest_sites": [{"site": "O 143 (In3Zn)", "hydrogen": [{"nearest_O_Å": 0.979, "next_O_Å": 1.79, "between_those_O_Å": 2.63, "nearest_O's_metals": "Zn at 2.14 Å (5 O), In at 2.15 Å (6 O), In at 2.56 Å (6 O)", "Bader_charge_e": 0.59}], "film's_change": {"furthest_move": "O by 0.37 Å"}, "over_the_lowest_eV": {"r²SCAN": 0.0, "HSE06": 0.0, "DD-PBE0": 0.0, "HISS": 0.0, "HSE06, relaxed": 0.0}, "share_of_the_defect's_time_in_r²SCAN": {"100 °C": "17%", "400 °C": "5%"}}, {"site": "O 91 (In2Zn)", "hydrogen": [{"nearest_O_Å": 0.98, "next_O_Å": 1.83, "between_those_O_Å": 2.69, "nearest_O's_metals": "Zn at 2.07 Å (4 O), In at 2.12 Å (5 O)", "Bader_charge_e": 0.6}], "film's_change": {"furthest_move": "O by 0.52 Å", "move_over_0.5_Å": "1 O", "bonds_broken": "1 In–O"}, "over_the_lowest_eV": {"r²SCAN": 0.01, "HSE06": 0.02, "DD-PBE0": 0.03, "HISS": 0.06, "HSE06, relaxed": 0.02}, "share_of_the_defect's_time_in_r²SCAN": {"100 °C": "4%", "400 °C": "2%"}}, {"site": "O 87 (InZn3)", "hydrogen": [{"nearest_O_Å": 0.97, "next_O_Å": 2.23, "between_those_O_Å": 2.99, "nearest_O's_metals": "Zn at 2.04 Å (4 O), Zn at 2.11 Å (4 O), In at 2.34 Å (7 O)", "Bader_charge_e": 0.57}], "film's_change": {"furthest_move": "Zn by 1.14 Å", "move_over_0.5_Å": "4 Zn, 1 In and 4 O", "bonds_broken": "3 In–O and 3 Zn–O", "bonds_made": "2 In–O and 5 Zn–O"}, "over_the_lowest_eV": {"r²SCAN": 0.11, "HSE06": 0.3, "DD-PBE0": 0.32, "HISS": 0.58, "HSE06, relaxed": 0.26}, "share_of_the_defect's_time_in_r²SCAN": {"100 °C": "55%", "400 °C": "56%"}}], "lowest_way_across_in_r²SCAN": {"steps": 15, "sites": "O 153 (InGaZn), O 105 (InGaZn2), O 157 (In2Zn), O 81 (In2Zn2), O 132 (In2Zn2), O 111 (Zn4), O 153 (InGaZn)"}, "limiting_steps": [{"step": "the proton moves to another O", "top": "a saddle", "sites": ["InGaZn2", "Zn4"], "H_moves_Å": 1.5, "film's_change": {"furthest_move": "O by 0.62 Å", "move_over_0.5_Å": "2 O", "bonds_broken": "1 Zn–O", "bonds_made": "2 Zn–O"}, "hydrogen": [{"nearest_O_Å": 1.22, "next_O_Å": 1.29, "between_those_O_Å": 2.5, "nearest_O's_metals": "Zn at 1.98 Å (4 O), Ga at 2.07 Å (5 O), In at 2.43 Å (5 O)", "Bader_charge_e": 0.6}], "atoms_within_3.5_Å_of_the_moving_H_xyz": "H 0.00 0.00 0.00; O -0.39 -1.15 0.11; O 0.27 1.21 -0.34; Zn -0.41 -1.38 -1.86; Ga -2.36 -0.49 0.05; Zn 1.89 0.96 -1.40; O -1.89 0.00 -1.76; Zn 0.72 2.16 1.32; Zn -1.30 1.90 -1.29; O -2.10 0.78 1.42; O 0.69 0.56 2.50; O 1.09 -0.33 -2.76; O 2.98 0.52 0.14; Ga -1.05 0.14 2.85; In 2.38 -0.53 1.89; In -0.21 -2.84 1.85", "imaginary_wavenumber_cm⁻¹": 1112, "over_the_lowest_site_eV": {"r²SCAN": 1.28, "HSE06": 1.49, "DD-PBE0": 1.51, "HISS": 1.71, "HSE06, relaxed": 1.47}, "prefactor_from_r²SCAN's_lowest_site_THz": {"100 °C": 2600.0, "200 °C": 780.0, "300 °C": 390.0, "400 °C": 250.0}, "share_of_the_network's_resistance_in_r²SCAN": {"100 °C": "76%", "400 °C": "42%"}}, {"step": "the film rearranges about the defect", "top": "a saddle", "sites": ["InGaZn"], "H_moves_Å": 0.72, "film's_change": {"furthest_move": "Zn by 1.07 Å", "move_over_0.5_Å": "3 Zn, 1 In and 5 O", "bonds_broken": "1 In–O and 4 Zn–O", "bonds_made": "1 In–O and 5 Zn–O"}, "hydrogen": [{"nearest_O_Å": 0.977, "next_O_Å": 2.24, "between_those_O_Å": 2.95, "nearest_O's_metals": "Ga at 1.93 Å (4 O), In at 2.20 Å (5 O), Zn at 2.32 Å (4 O)", "Bader_charge_e": 0.59}], "atoms_within_3.5_Å_of_the_moving_H_xyz": "H 0.00 0.00 0.00; O 0.30 0.03 0.93; O 0.24 1.57 -1.58; Zn 0.64 2.19 0.14; Ga -1.38 -0.30 1.82; O -2.32 0.28 0.34; In 2.26 -0.95 0.85; O -1.10 -2.32 -0.90; O 2.79 0.14 -0.87; Zn 1.71 0.67 -2.41; Zn -1.57 1.41 -2.21; Ga -2.71 -1.06 -0.94; O -1.72 -2.07 1.86; Zn -0.59 -1.86 -2.75; O -0.66 3.11 1.18; O -2.08 -0.47 -2.65; O 1.46 -2.75 1.46", "imaginary_wavenumber_cm⁻¹": 101, "over_the_lowest_site_eV": {"r²SCAN": 1.21, "HSE06": 1.35, "DD-PBE0": 1.36, "HISS": 1.47, "HSE06, relaxed": 1.34}, "prefactor_from_r²SCAN's_lowest_site_THz": {"100 °C": 80.0, "200 °C": 77.0, "300 °C": 76.0, "400 °C": 75.0}, "share_of_the_network's_resistance_in_r²SCAN": {"100 °C": "18%", "400 °C": "27%"}, "sets_the_barrier_in": ["r²SCAN", "HSE06", "DD-PBE0", "HISS", "HSE06, relaxed"]}, {"step": "the proton moves to another O", "top": "a saddle", "sites": ["Zn4", "InGaZn"], "H_moves_Å": 0.99, "film's_change": {"furthest_move": "Zn by 0.48 Å"}, "hydrogen": [{"nearest_O_Å": 1.195, "next_O_Å": 1.27, "between_those_O_Å": 2.41, "nearest_O's_metals": "Ga at 1.87 Å (4 O), In at 2.13 Å (5 O), Zn at 2.26 Å (4 O)", "Bader_charge_e": 0.61}], "atoms_within_3.5_Å_of_the_moving_H_xyz": "H 0.00 0.00 0.00; O 0.21 -0.29 1.14; O 0.04 0.76 -1.02; Zn 0.54 1.85 0.50; Ga -1.40 -0.60 2.03; O -2.47 -0.04 0.63; Zn 1.60 0.25 -2.09; In 2.10 -1.27 1.12; Zn -1.64 1.13 -1.94; O 2.73 -0.18 -0.58; O -1.24 -2.66 -0.65; Ga -2.81 -1.35 -0.66; O -0.78 2.80 1.46; O -2.20 -0.77 -2.38; Zn -0.73 -2.15 -2.48; O 2.31 2.19 1.13", "imaginary_wavenumber_cm⁻¹": 920, "over_the_lowest_site_eV": {"r²SCAN": 1.1, "HSE06": 1.22, "DD-PBE0": 1.24, "HISS": 1.36, "HSE06, relaxed": 1.21}, "prefactor_from_r²SCAN's_lowest_site_THz": {"100 °C": 250.0, "200 °C": 120.0, "300 °C": 73.0, "400 °C": 53.0}, "share_of_the_network's_resistance_in_r²SCAN": {"100 °C": "0%", "400 °C": "6%"}}], "long-range_barrier_eV": {"r²SCAN": 1.22, "HSE06": 1.35, "DD-PBE0": 1.36, "HISS": 1.47, "HSE06, relaxed": 1.34}, "its_range_across_methods": {"eV": 0.25, "percent_of_their_mean": 19}, "that_barrier_plus_the_lowest_site's_formation_energy_eV": {"r²SCAN": -0.14, "HSE06": 0.07, "DD-PBE0": 0.41, "HISS": 0.45, "HSE06, relaxed": 0.1}, "level_(+1/−1)_between_the_lowest_forms,_with_H⁻_alone_at_−1,_from_the_conduction_edge_eV": {"r²SCAN": 1.12, "HSE06": 1.03, "DD-PBE0": 0.69, "HISS": 0.7, "HSE06, relaxed": 0.99}, "that_level_with_the_lower_of_H⁻_and_a_hydroxyl_beside_two_trapped_electrons_eV": {"r²SCAN": 0.83, "HSE06": 0.77, "DD-PBE0": 0.47, "HISS": 0.61, "HSE06, relaxed": 0.67}, "methods_agree_on_that_one's_sign": true, "note_on_it": "In r²SCAN and HSE06 it rests on a shallow trap, whose electrons the band may take in a larger cell.", "diffusivity": {"100 °C": {"log10_of_D_in_cm²/s": {"r²SCAN": -16.8, "HSE06": -18.3, "DD-PBE0": -18.4, "HISS": -20.0, "HSE06, relaxed": -18.1}, "range_in_decades": 3.2, "log10_of_D_at_the_edge": "the same", "proton's_over_deuteron's_in_r²SCAN": 3.0}, "200 °C": {"log10_of_D_in_cm²/s": {"r²SCAN": -13.8, "HSE06": -14.6, "DD-PBE0": -14.7, "HISS": -15.9, "HSE06, relaxed": -14.5}, "range_in_decades": 2.1, "log10_of_D_at_the_edge": "the same", "proton's_over_deuteron's_in_r²SCAN": 2.1}, "300 °C": {"log10_of_D_in_cm²/s": {"r²SCAN": -11.8, "HSE06": -12.2, "DD-PBE0": -12.3, "HISS": -13.2, "HSE06, relaxed": -12.2}, "range_in_decades": 1.4, "log10_of_D_at_the_edge": "the same", "proton's_over_deuteron's_in_r²SCAN": 1.8}, "400 °C": {"log10_of_D_in_cm²/s": {"r²SCAN": -10.4, "HSE06": -10.6, "DD-PBE0": -10.7, "HISS": -11.4, "HSE06, relaxed": -10.6}, "range_in_decades": 0.9, "log10_of_D_at_the_edge": "the same", "proton's_over_deuteron's_in_r²SCAN": 1.7}}, "Arrhenius_fit_of_D": {"activation_energy_eV": {"r²SCAN": 1.06, "HSE06": 1.27, "DD-PBE0": 1.29, "HISS": 1.43, "HSE06, relaxed": 1.25}, "log10_of_D0_in_cm²/s": {"r²SCAN": -2.5, "HSE06": -1.1, "DD-PBE0": -1.0, "HISS": -0.7, "HSE06, relaxed": -1.3}}, "notes": ["The defect was undone at 62 minima of charge +1, and gains of up to 0.55 eV were added back at 7 of all 361. Without that, r²SCAN's barrier in the search would be 1.52 eV and not 1.21."], "run_times": ["rough r²SCAN relaxations of a search, in our DFT code, 57 runs (168 atoms): 50 to 301 s each on 4 vCPUs (AMD EPYC, Intel Xeon).", "rough r²SCAN searches for saddles, from guesses or nudged elastic bands, with their descents, in our DFT code, 120 runs (169 atoms): 803 to 3,814 s each on 4 vCPUs (AMD EPYC, Intel Xeon).", "rough r²SCAN searches for saddles, from guesses or nudged elastic bands, with their descents, in our DFT code, 17 runs (169 atoms): 57 to 548 s each on 8 vCPUs (AMD EPYC).", "rough r²SCAN nudged elastic bands with twice the images, and their saddles and descents, in our DFT code (169 atoms): 1,406 s on 8 vCPUs (Intel Xeon).", "rough r²SCAN relaxations of a search, in our DFT code, 11 runs (168 atoms): 40 to 178 s each on 8 vCPUs (AMD EPYC, Intel Xeon).", "r²SCAN relaxation and single point, in our DFT code, 7 runs (169 atoms): 14 to 20 s each on one H200.", "single points in HSE06, DD-PBE0, HISS, with the search for lower states, in our DFT code, 15 runs (169 atoms): 37 to 57 s each on one H200.", "HSE06 relaxation and single point, in our DFT code, 7 runs (169 atoms): 21 to 34 s each on one H200.", "the whole cell's rough r²SCAN force constants, by finite differences, in our DFT code, 14 runs (169 atoms): 128 to 171 s each on one H200.", "r²SCAN saddle search and single point, in our DFT code, 8 runs (169 atoms): 14 to 20 s each on one H200.", "HSE06 saddle search and single point, in our DFT code, 8 runs (169 atoms): 28 to 53 s each on one H200.", "the whole cell's rough r²SCAN force constants, by finite differences, in our DFT code, 4 runs (169 atoms): 148 to 195 s each on one H100.", "the molecule H₂ in each method, in our DFT code (2 atoms): 46 s on one H200.", "r²SCAN saddle search and single point, in our DFT code, 3 runs (169 atoms): 215 to 429 s each on 8 vCPUs (AMD EPYC, Intel Xeon).", "single points in HSE06, DD-PBE0, HISS, with the search for lower states, in our DFT code, 3 runs (169 atoms): 41 to 45 s each on one H100.", "HSE06 saddle search and single point, in our DFT code, 3 runs (169 atoms): 43 to 45 s each on one H100."]}